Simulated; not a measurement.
{"formula": "MgPd5Te", "space_group": "P4/mmm", "property": "surface energy and work function", "of": {"face": "(1 0 0)", "termination": "half a plane of MgPd2, with Pd3Te at 2.01 Å beneath it as cut"}, "method": {"name": "r²SCAN on a slab", "program": "dft", "known_error": "In our r²SCAN tests, work functions were 0.2 eV too low on average and up to 0.7 (37 faces of 16 crystals), and five elements' mean surface energies within 21% of measurement; compounds' are untested."}, "notes": ["The surface stress is rough: in our test on one face of a metal, it went from 0.8 to 1.9 N/m with the mesh and the thickness.", "The cut leaves half of one plane on each side, and a face that ends in a whole plane can have very different values.", "The cut breaks 20.3 Pd–Pd (2.78 to 2.85 Å), 13.6 Mg–Pd (2.78 to 2.85 Å) and 6.8 Pd–Te (2.66 Å) bonds per nm², for the two new faces together.", "The slab is bare and stoichiometric. A learned potential (PET-OMat) chose its cut and starting positions, from which r²SCAN relaxed it. A reconstruction may have been missed, and no other thickness was tried.", "The values leave out spin–orbit coupling."], "values": {"surface_energy_J_per_m2": 1.26, "work_function_eV": 4.56, "tensile_surface_stress_averaged_over_directions_N_per_m": 1.1, "outer_atoms_move_out_from_slab_middle_A": {"Mg": -0.2, "Pd": -0.11}}, "structure": {"cell": {"a": 4.028, "c": 7.32}, "sites": [["Mg", "1a", 0, 0, 0], ["Pd", "1c", 0.5, 0.5, 0], ["Pd", "4i", 0, 0.5, 0.2618], ["Te", "1d", 0.5, 0.5, 0.5]], "relaxed_in": "r²SCAN", "starting_structure": "a calculated one, made by putting other elements into a structure from the Materials Project or the Crystallography Open Database and relaxing it with the learned potential PET-OMat", "slab": {"atoms": 56, "thickness_A": 16.1, "surface_cell": {"a": 4.03, "b": 14.64, "gamma": 90.0}}}, "ground_state": {"method": "r²SCAN", "program": "dft", "energy_above_hull_meV_per_atom": 0, "magnetic_order": "none"}, "notes_on_the_results": {"notes": ["Another cut of this face gives 1.28 J/m², as the mean of its two sides."]}, "run_times": {"this_property": ["The learned potential PET-OMat, first guess at the structure, which DFT may not use (7 atoms): 8 s on 4 vCPUs (Intel Xeon).", "The learned potential PET-OMat, screening and relaxations of candidate slabs, 3 runs (at most 112 atoms): from 35 s (1 face) to 3.0 min (13 faces) on 16 vCPUs (AMD EPYC), summing to 4.4 min.", "r²SCAN relaxation in a fixed cell (28 atoms, 49 k-points, cell with vacuum, 6 steps): 2.5 min on 4 vCPUs (Intel Xeon Platinum 8488C).", "r²SCAN relaxation in a fixed cell, 4 runs (cell with vacuum): from 34 s (28 atoms, 45 k-points, 4 steps) to 83 s (56 atoms, 27 k-points, 4 steps) on 16 vCPUs, summing to 3.8 min.", "r²SCAN single point, 4 runs: from 39 s (14 atoms, 900 k-points) to 2.3 min (28 atoms, 100 k-points, cell with vacuum) on 4 vCPUs, summing to 4.8 min.", "r²SCAN single point, 6 runs: from 42 s (14 atoms, 1,064 k-points) to 1.9 min (56 atoms, 56 k-points, cell with vacuum) on 16 vCPUs (AMD EPYC), summing to 6.5 min.", "Together these used 4.4 vCPU-hours.", "These runs were for 5 cuts of its faces together."]}}